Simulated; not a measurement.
{"formula": "Hf2Ti4Al3N3", "space_group": "C2/c", "property": "relaxed structure and formation energy", "method": {"name": "r²SCAN", "program": "dft", "known_error": "On compounds other than oxides and halides in our tests, it missed measured formation enthalpies by 0.06 eV per atom and volumes by 1.6% on average. Its competing phases and elements may have used any of our builds. Put on one zero, their energies agreed within 0.13 meV per atom in nine of ten, but about one magnetic run in fifty ended in another state."}, "notes": ["The values with spin–orbit coupling rest on a further run, with no atom moved. All the others leave it out.", "The hull is built from a list of measured and predicted phases of these elements, in the same method. Most of those were relaxed by a learned potential and then loosely by DFT, which in a few left the potential's cell as it was.", "In our tests the cohesive energies of 22 transition metals missed by 0.4 eV per atom on average, and a compound carries its elements' errors in proportion.", "The states at the Fermi level are averaged over about 0.1 eV.", "A label such as Ti1 counts that element's sites, in the structure's order.", "The formation energy is relative to hcp Hf, ω-Ti (lower in r²SCAN than its usual form), fcc Al and N₂ molecules.", "Our list of phases has no other structure of this formula, so none was compared."], "structure": {"cell": {"a": 9.169, "b": 5.292, "c": 13.933, "beta": 102.78}, "sites": [["Hf", "8f", 0.0467, 0.0819, 0.8955], ["Ti", "8f", 0.1105, 0.4135, 0.0803], ["Ti", "8f", 0.2249, 0.4185, 0.4198], ["Al", "4e", 0, 0.4858, 0.25], ["Al", "8f", 0.2156, 0.132, 0.2506], ["N", "4c", 0.25, 0.25, 0], ["N", "8f", 0.0826, 0.2476, 0.4999]], "relaxed_in": "r²SCAN", "before_relaxation": {"source": "a calculated one from the Open Quantum Materials Database", "space_group": "C2/c", "cell": {"a": 9.198, "b": 5.317, "c": 13.951, "beta": 102.81}, "sites": [["Hf", "8f", 0.0483, 0.0819, 0.8987], ["Ti", "8f", 0.1107, 0.4159, 0.0814], ["Ti", "8f", 0.2234, 0.4184, 0.4187], ["Al", "4e", 0, 0.5039, 0.25], ["Al", "8f", 0.2083, 0.1275, 0.2505], ["N", "4c", 0.25, 0.25, 0], ["N", "8f", 0.0823, 0.2467, 0.5]]}}, "values": {"formation_energy_eV_per_atom": -1.259, "energy_above_hull_meV_per_atom": 2, "cohesive_energy_eV_per_atom": 5.98, "band_gap_eV": 0.0, "states_at_fermi_level_per_eV_per_atom": 0.43, "unenhanced_sommerfeld_coefficient_mJ_per_K2_per_mol_of_atoms": 1.01, "density_g_per_cm3": 6.76, "volume_Å3_per_atom": 13.74, "magnetic_order": "none", "formation_energy_with_spin_orbit_eV_per_atom": -1.258, "band_gap_with_spin_orbit_eV": 0.0, "states_at_fermi_level_with_spin_orbit_per_eV_per_atom": 0.43, "dimensions_of_bonding": 3, "is_polar": false, "nearest_neighbours_Å": {"Ti–N": 2.07, "Hf–N": 2.25, "Al–Al": 2.72}, "neighbours": {"Hf": "3 N (2 at 2.25 and 1 at 2.28 Å), 3 Al (1 at 3.01 and 2 at 3.02 Å), 8 Ti at 3.04 to 3.09 Å and 1 Hf at 3.33 Å", "Ti1 and Ti2": "3 N at 2.07 to 2.10 Å, 3 Al at 2.79 to 2.80 Å, 5 Ti at 2.82 to 3.07 Å and 4 Hf at 3.04 to 3.09 Å", "Al1 and Al2": "4 Al at 2.72 Å, 4 Ti at 2.79 to 2.80 Å and 2 Hf at 3.01 to 3.02 Å", "N1 and N2": "4 Ti at 2.07 to 2.10 Å and 2 Hf at 2.25 to 2.28 Å [NTi₄Hf₂ octahedron, angles 84 to 95°]"}, "lowest_mixture_of_other_formulas": [{"formula": "Ti2AlN", "space_group": "P6_3/mmc", "share_of_atoms": 0.667, "formation_energy_eV_per_atom": -1.288, "structure_is_from": "the Materials Project"}, {"formula": "Hf3AlN", "space_group": "Cmcm", "share_of_atoms": 0.139, "formation_energy_eV_per_atom": -1.051, "structure_is_from": "the Materials Project"}, {"formula": "HfN", "space_group": "P6_3/mmc", "share_of_atoms": 0.111, "formation_energy_eV_per_atom": -1.918, "structure_is_from": "OQMD"}, {"formula": "HfAl2", "space_group": "P6_3/mmc", "share_of_atoms": 0.083, "formation_energy_eV_per_atom": -0.512, "structure_is_from": "the Materials Project"}], "energy_above_that_mixture_meV_per_atom": 2}, "notes_on_the_results": {"notes": ["DFT reaches this structure both by itself and after a learned potential has taken the relaxation's first steps. No distortion of lower symmetry was looked for, except any that an order of spins or orbitals brings, so the crystal may be unstable against one.", "Through its 3 N, Hf shares edges with 1 Hf and 2 Ti, and corners with 1 Hf (Hf–N–Hf 180°) and 8 Ti. Through its 3 N, each Ti shares edges with 1 Hf and 2 Ti, and corners with 4 Hf and 5 Ti (Ti–N–Ti 94 to 180°). That count leaves out Al.", "The HfN in the mixture lies 39 meV per atom below a measured form, which is in space group Fm-3m (COD 1539063).", "No lower state came from starting with parallel or opposed spins."]}, "run_times": {"relaxation_and_ground_state": ["The learned potential PET-MAD, first guess at the structure, which DFT may not use (24 atoms): 14 s on 4 vCPUs (AMD EPYC).", "r²SCAN single point, 14 runs: from 9 s (24 atoms, 120 k-points, light settings) to 33 s (24 atoms, 120 k-points, spin-polarised, light settings) on 16 vCPUs (AMD EPYC), summing to 4.8 min.", "r²SCAN relaxation, 2 runs (24 atoms): 14 s (50 k-points, 4 steps) and 25 s (120 k-points, 6 steps) on 16 vCPUs (AMD EPYC).", "r²SCAN single point with band energies (24 atoms, 160 k-points, bands at 215 k-points): 42 s on 16 vCPUs (AMD EPYC).", "r²SCAN single point with density of states (24 atoms, 72 k-points, 576-point k-mesh for the density of states): 27 s on 16 vCPUs (AMD EPYC).", "r²SCAN+SOC single point with density of states (24 atoms, 72 k-points, 576-point k-mesh for the density of states): 98 s on 16 vCPUs (AMD EPYC).", "Together these used 2.2 vCPU-hours."]}}